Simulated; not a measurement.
{"material": "amorphous Al₀.₈Sn₀.₂O₁.₆ on GaN", "family": "amorphous insulators on GaN and silicon carbide", "design": {"channel": "GaN", "host": "Al", "guest": "Sn", "share": 0.2, "nitrogen": 0}, "what": "one cell of amorphous Al₀.₈Sn₀.₂O₁.₆", "formula": "Al36Sn9O72", "method": "Quenched from the melt with the learned potential PET-MAD, which also gave the vibrations, and relaxed with its cell in r²SCAN (our DFT code). The gap with vibrations is from one snapshot, so its difference from the gap at rest is noisy. A gap is at Γ. It passes over one filled level for every 20 anions, and up to as many empty ones that are spread over fewer than ten atoms. Our DFT code is version 0.2.0, and VASP is version 6.6.1, in our patched build r10. PET-MAD gives forces in two ways, as the gradient of its energy and by a quicker direct prediction, which needn't agree with it. This cell was quenched with the gradient, and the glasses in the method's own check against measurements with the direct forces. The optical permittivity is from r²SCAN in VASP.", "check_against_measurements": {"summary": "Barriers for holes were compared with 18 photoemission values from three groups, mostly of simple oxides on GaN. A change of insulator within one group's values was 0.63 eV off, against 1.03 eV for predicting no change, but among the metal oxides alone it was hardly better than predicting no change. Barriers for electrons failed the same check (1.6 eV off, no better than no change), and oxynitrides, the interface's own dipole and the other properties are unchecked.", "properties": {"barrier for holes": {"bar": "missed, with an error in a change of 0.63 eV, where 0.5 was allowed and predicting no change gives 1.03", "least_change_taken_as_resolved": "0.65 eV"}}, "failed": {"barrier for electrons": "an error in a change of 1.63 eV, against a bar of 0.50 and 1.60 for predicting no change"}}, "known_limit": "Against 12 measured cases on GaN and SiC, ten of this method's conduction edges were within about 0.8 eV, as often high as low. MgO's was about 3 eV too low, and that of an oxide of Al and Ti 1.5 eV too high. So a change in the barrier for electrons between insulators was no better than predicting none.", "caveats": ["By our own rule, a cell is partly crystallised if its cations' strongest Bragg peak is over half a perfect crystal's. Glassy ones have 0.15 to 0.4 of it, and some lie between.", "The hybrid's gaps of these glasses can miss those of real films by about 2 eV either way. Silica's is 9.9 eV against a measured 8.9 (Afanas'ev and Stesmans, 2000), and MgO's barriers on GaN are 2.3 eV for holes and 0.1 for electrons, against a measured 1.2 and 2.8 (Supardan and colleagues, 2019)."], "quench_ps": 14.1, "partly_crystallised": false, "density_g_cm3": 4.01, "optical_permittivity_zz": 3.025, "gap_ev": {"r2scan": 2.991, "hse06": 4.096, "dielectric_dependent_pbe0": 5.654, "dielectric_dependent_pbe0_with_vibrations": 5.364}, "cations": {"Al": {"anions_around": 4.556, "median_bond_angstrom": 1.816}, "Sn": {"anions_around": 5.667, "median_bond_angstrom": 2.055}}, "largest_force_left_ev_angstrom": 0.062, "structure_from_learned_potential": {"lattice_angstrom": [[11.033, 0.0, 0.0], [0.0, 11.033, 0.0], [0.0, 0.0, 11.033]], "sites_fractional": [["O", 0.1082, 0.9564, 0.5649], ["O", 0.9943, 0.3525, 0.5723], ["O", 0.7664, 0.6044, 0.1059], ["O", 0.3361, 0.8706, 0.9414], ["Al", 0.1414, 0.1279, 0.2694], ["Al", 0.7199, 0.5117, 0.9828], ["Al", 0.8375, 0.3186, 0.5515], ["Al", 0.8117, 0.8843, 0.4313], ["O", 0.2012, 0.4939, 0.2477], ["O", 0.0206, 0.5913, 0.1593], ["O", 0.8837, 0.6042, 0.6322], ["Al", 0.0578, 0.0982, 0.9863], ["Sn", 0.5101, 0.8808, 0.8793], ["O", 0.0013, 0.4509, 0.8107], ["Al", 0.2145, 0.768, 0.8812], ["Al", 0.5778, 0.3659, 0.1256], ["Al", 0.4418, 0.5815, 0.9621], ["O", 0.9198, 0.3216, 0.1602], ["O", 0.6705, 0.6926, 0.6916], ["Al", 0.4958, 0.6503, 0.438], ["O", 0.5616, 0.6988, 0.2106], ["Al", 0.8288, 0.2304, 0.0209], ["O", 0.1856, 0.3119, 0.7622], ["Al", 0.1165, 0.6218, 0.2909], ["O", 0.3673, 0.4834, 0.856], ["O", 0.4174, 0.1728, 0.4901], ["Al", 0.7752, 0.82, 0.7157], ["Sn", 0.2549, 0.931, 0.1015], ["O", 0.1856, 0.3992, 0.0005], ["O", 0.0835, 0.1202, 0.7311], ["O", 0.6537, 0.4331, 0.25], ["O", 0.1594, 0.8819, 0.774], ["O", 0.8354, 0.0158, 0.3402], ["Al", 0.5132, 0.6639, 0.7277], ["O", 0.3379, 0.635, 0.0629], ["O", 0.1896, 0.5182, 0.6418], ["O", 0.3441, 0.0759, 0.7206], ["O", 0.2096, 0.1406, 0.9445], ["O", 0.7398, 0.1426, 0.9137], ["Al", 0.5783, 0.8553, 0.2724], ["Al", 0.5555, 0.8983, 0.559], ["Al", 0.887, 0.6792, 0.176], ["O", 0.518, 0.0167, 0.3004], ["Sn", 0.0761, 0.4097, 0.1432], ["O", 0.5277, 0.6994, 0.8911], ["O", 0.8903, 0.8295, 0.107], ["O", 0.7239, 0.4277, 0.5704], ["O", 0.4129, 0.367, 0.1772], ["Al", 0.9706, 0.8395, 0.9643], ["O", 0.5823, 0.2037, 0.1043], ["Al", 0.7218, 0.5398, 0.6933], ["Al", 0.4017, 0.6903, 0.1933], ["Sn", 0.1868, 0.4824, 0.8323], ["O", 0.2442, 0.0362, 0.3382], ["O", 0.3809, 0.6038, 0.3308], ["O", 0.0996, 0.6427, 0.857], ["O", 0.7281, 0.3552, 0.0163], ["O", 0.793, 0.541, 0.8438], ["Al", 0.3903, 0.0475, 0.3915], ["Al", 0.381, 0.3234, 0.5119], ["O", 0.1274, 0.8175, 0.0141], ["Al", 0.1035, 0.8353, 0.4572], ["O", 0.6352, 0.5806, 0.4158], ["Al", 0.4766, 0.3742, 0.7939], ["O", 0.4745, 0.8397, 0.6978], ["O", 0.9431, 0.7962, 0.4718], ["O", 0.9712, 0.2283, 0.9397], ["O", 0.8713, 0.9638, 0.6914], ["Al", 0.5802, 0.1817, 0.9349], ["O", 0.0299, 0.1849, 0.3625], ["O", 0.4363, 0.6218, 0.5841], ["O", 0.5342, 0.8033, 0.4243], ["Al", 0.6433, 0.4176, 0.4151], ["Al", 0.7918, 0.9452, 0.1843], ["O", 0.5709, 0.4982, 0.7522], ["O", 0.8379, 0.2222, 0.6806], ["Al", 0.9412, 0.6059, 0.795], ["O", 0.5957, 0.0521, 0.6157], ["O", 0.182, 0.2607, 0.1879], ["O", 0.515, 0.0375, 0.9609], ["O", 0.9866, 0.9843, 0.9028], ["O", 0.7421, 0.8263, 0.298], ["Al", 0.6846, 0.5971, 0.2575], ["Al", 0.9122, 0.6358, 0.4734], ["Sn", 0.8715, 0.1896, 0.2911], ["Al", 0.2294, 0.1618, 0.7881], ["Al", 0.119, 0.4408, 0.5199], ["Al", 0.3463, 0.4441, 0.3088], ["O", 0.7703, 0.2836, 0.4095], ["O", 0.36, 0.089, 0.1264], ["O", 0.4072, 0.3118, 0.6648], ["Sn", 0.7321, 0.0808, 0.7425], ["Al", 0.2839, 0.6429, 0.6272], ["O", 0.8984, 0.7632, 0.8322], ["O", 0.8437, 0.62, 0.3245], ["Al", 0.524, 0.0559, 0.1375], ["O", 0.4406, 0.2765, 0.9277], ["O", 0.3144, 0.692, 0.7744], ["O", 0.6807, 0.9127, 0.8139], ["O", 0.1012, 0.0392, 0.1337], ["O", 0.052, 0.5599, 0.4317], ["Al", 0.0286, 0.9702, 0.7238], ["Sn", 0.2788, 0.9147, 0.6393], ["O", 0.561, 0.4943, 0.0203], ["O", 0.4005, 0.949, 0.5157], ["O", 0.251, 0.3828, 0.4444], ["Sn", 0.3133, 0.2581, 0.0593], ["O", 0.6375, 0.9371, 0.1341], ["O", 0.2226, 0.7597, 0.5431], ["Al", 0.4731, 0.1545, 0.6496], ["Sn", 0.9982, 0.2799, 0.7573], ["O", 0.5787, 0.2155, 0.77], ["O", 0.1267, 0.775, 0.3118], ["O", 0.4809, 0.3979, 0.417], ["O", 0.7193, 0.8664, 0.5579], ["O", 0.8374, 0.1044, 0.1307], ["O", 0.3741, 0.8455, 0.2024]]}, "structure_after_r2scan": {"lattice_angstrom": [[10.911, -0.058, -0.208], [-0.058, 11.361, -0.147], [-0.208, -0.147, 10.669]], "sites_fractional": [["O", 0.1182, 0.9524, 0.5655], ["O", 0.9851, 0.3534, 0.5709], ["O", 0.7567, 0.6042, 0.0993], ["O", 0.3528, 0.8747, 0.9614], ["Al", 0.1441, 0.1303, 0.2672], ["Al", 0.7112, 0.5072, 0.9741], ["Al", 0.8269, 0.3148, 0.5514], ["Al", 0.8105, 0.88, 0.4336], ["O", 0.1946, 0.4928, 0.2432], ["O", 0.0086, 0.5802, 0.1506], ["O", 0.8811, 0.6004, 0.6317], ["Al", 0.0647, 0.101, 0.975], ["Sn", 0.5347, 0.8848, 0.9136], ["O", 0.9985, 0.4493, 0.8183], ["Al", 0.2318, 0.7631, 0.9], ["Al", 0.5725, 0.3669, 0.1211], ["Al", 0.4431, 0.5876, 0.953], ["O", 0.9152, 0.3094, 0.1662], ["O", 0.6711, 0.6939, 0.6902], ["Al", 0.4927, 0.6558, 0.4391], ["O", 0.5531, 0.6939, 0.2043], ["Al", 0.8269, 0.2307, 0.028], ["O", 0.1787, 0.3147, 0.7529], ["Al", 0.1075, 0.6145, 0.2879], ["O", 0.3656, 0.4803, 0.853], ["O", 0.4238, 0.1755, 0.4807], ["Al", 0.7811, 0.8152, 0.7195], ["Sn", 0.2609, 0.9394, 0.1194], ["O", 0.1851, 0.3945, 0.0001], ["O", 0.0799, 0.1196, 0.7324], ["O", 0.6532, 0.437, 0.2509], ["O", 0.1729, 0.8783, 0.7831], ["O", 0.8536, 0.0024, 0.3437], ["Al", 0.5134, 0.6782, 0.7327], ["O", 0.3276, 0.6452, 0.0437], ["O", 0.1863, 0.5213, 0.6415], ["O", 0.3445, 0.0828, 0.714], ["O", 0.2145, 0.1496, 0.9362], ["O", 0.7428, 0.1428, 0.9098], ["Al", 0.5594, 0.8513, 0.2656], ["Al", 0.5539, 0.9005, 0.5632], ["Al", 0.883, 0.6772, 0.1672], ["O", 0.5279, 0.0144, 0.2941], ["Sn", 0.069, 0.4, 0.1378], ["O", 0.541, 0.7054, 0.9023], ["O", 0.8884, 0.8263, 0.105], ["O", 0.7173, 0.4255, 0.5676], ["O", 0.4114, 0.3694, 0.1799], ["Al", 0.9797, 0.8417, 0.967], ["O", 0.5938, 0.2083, 0.1118], ["Al", 0.7176, 0.5437, 0.6909], ["Al", 0.391, 0.6874, 0.1892], ["Sn", 0.1851, 0.4815, 0.8346], ["O", 0.2514, 0.0279, 0.3166], ["O", 0.3748, 0.6032, 0.3274], ["O", 0.1073, 0.6415, 0.8596], ["O", 0.7214, 0.3527, 0.0037], ["O", 0.7955, 0.5424, 0.8438], ["Al", 0.3991, 0.0465, 0.3857], ["Al", 0.374, 0.3185, 0.5076], ["O", 0.136, 0.8206, 0.0262], ["Al", 0.102, 0.8272, 0.4624], ["O", 0.631, 0.5856, 0.4178], ["Al", 0.4786, 0.3771, 0.7927], ["O", 0.4769, 0.8469, 0.7067], ["O", 0.941, 0.7913, 0.4813], ["O", 0.9714, 0.2266, 0.9438], ["O", 0.8814, 0.9559, 0.6868], ["Al", 0.587, 0.1955, 0.9288], ["O", 0.0391, 0.1809, 0.3702], ["O", 0.4348, 0.6273, 0.5859], ["O", 0.5276, 0.8034, 0.4253], ["Al", 0.6317, 0.4281, 0.4157], ["Al", 0.7868, 0.9385, 0.1797], ["O", 0.5694, 0.5047, 0.7567], ["O", 0.8349, 0.2161, 0.678], ["Al", 0.9441, 0.6041, 0.7989], ["O", 0.597, 0.0532, 0.6259], ["O", 0.1823, 0.2608, 0.1899], ["O", 0.5172, 0.0556, 0.9457], ["O", 0.9939, 0.9799, 0.9002], ["O", 0.726, 0.837, 0.2927], ["Al", 0.6781, 0.598, 0.2524], ["Al", 0.91, 0.6354, 0.474], ["Sn", 0.8739, 0.1735, 0.3007], ["Al", 0.2316, 0.1714, 0.7747], ["Al", 0.1114, 0.4376, 0.5186], ["Al", 0.3405, 0.4464, 0.3097], ["O", 0.7651, 0.2668, 0.4064], ["O", 0.3678, 0.0958, 0.1258], ["O", 0.3931, 0.3078, 0.6658], ["Sn", 0.7472, 0.0668, 0.7424], ["Al", 0.283, 0.6422, 0.633], ["O", 0.905, 0.7597, 0.8336], ["O", 0.8364, 0.6336, 0.3209], ["Al", 0.5305, 0.0654, 0.129], ["O", 0.4482, 0.2878, 0.9373], ["O", 0.3289, 0.6901, 0.7852], ["O", 0.6962, 0.9092, 0.8244], ["O", 0.1022, 0.0457, 0.1262], ["O", 0.044, 0.5542, 0.4288], ["Al", 0.0415, 0.9669, 0.7239], ["Sn", 0.2926, 0.9118, 0.6491], ["O", 0.5546, 0.4961, 0.0217], ["O", 0.402, 0.955, 0.514], ["O", 0.2417, 0.3791, 0.4408], ["Sn", 0.3142, 0.2588, 0.0588], ["O", 0.6206, 0.9247, 0.1059], ["O", 0.2249, 0.7579, 0.5492], ["Al", 0.4766, 0.16, 0.6513], ["Sn", 0.9957, 0.2799, 0.7584], ["O", 0.5787, 0.24, 0.766], ["O", 0.1174, 0.7639, 0.3122], ["O", 0.4715, 0.4035, 0.422], ["O", 0.7161, 0.8688, 0.5612], ["O", 0.8247, 0.0966, 0.1334], ["O", 0.3792, 0.8395, 0.2158]]}, "run_times": ["r²SCAN and HSE06 on the channel's crystal in our DFT code (4 atoms): 11 s on 16 vCPUs (Intel Xeon).", "melt and quench of the insulator on the channel with PET-MAD, 10 runs (307 atoms): 689 to 3,049 s each on 16 vCPUs (AMD EPYC, Intel Xeon).", "r²SCAN relaxation of the stack in our DFT code, 10 runs (397 atoms): 289 to 475 s each on 16 vCPUs (AMD EPYC, Intel Xeon).", "melt, quench and vibrations of the glass with PET-MAD, on its energy's gradient, 6 runs (117 atoms): 5,423 to 5,804 s each on 4 vCPUs (AMD EPYC).", "r²SCAN relaxation of the glass in our DFT code, 6 runs (117 atoms): 84 to 351 s each on 16 vCPUs (AMD EPYC, Intel Xeon).", "levels of the glass in our DFT code, once with HSE06 and twice with dielectric-dependent PBE0, 6 runs (117 atoms): 170 to 510 s each on 16 vCPUs (AMD EPYC, Intel Xeon)."]}